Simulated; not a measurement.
{"formula": "CuZnRhO4", "space_group": "Imma", "property": "dielectric response", "method": {"name": "PBEsol+U (U = 7 eV on Cu) perturbation theory, at 0 K", "program": "dft", "known_error": "In our tests of PBEsol on magnetic insulators, nearly all with a U, the electronic permittivity was typically 17% above the measured one (17 crystals, whose mean errors ran from 5 to 40%), and the static one typically 15% off, mostly too high, and at worst by about 43% (19, many measured at room temperature), but no tested crystal had a moment on a 4d or 5d metal."}, "notes": ["HSE06, or a U, can also open a gap in a crystal that is really a metal, and an insulator's response then doesn't apply to it.", "The remaining notes are on the crystal's structure and ground state.", "r²SCAN binds monovalent Cu in oxides too weakly against divalent Cu and the metal, by about 0.1 eV for each Cu atom in our test against measurement. So it makes Cu₂O unstable against CuO and Cu, though the real one is stable.", "Without a U, r²SCAN can turn an insulating oxide or halide with moments into a metal.", "r²SCAN can give a metal moments that are too large, or that the real one lacks, and can choose the wrong order."], "caution": "Some of these results are doubtful; see the notes after them.", "structure": {"cell": {"a": 5.875, "b": 6.013, "c": 8.392}, "sites": [["Cu", "4c", 0.25, 0.25, 0.25], ["Zn", "4e", 0, 0.25, 0.6315], ["Rh", "4a", 0, 0, 0], ["O", "8h", 0, 0.0227, 0.2402], ["O", "8i", 0.2299, 0.25, 1.0096]], "relaxed_in": "r²SCAN", "starting_structure": "a calculated one from the Alexandria database"}, "values": {"static_permittivity": null, "electronic_permittivity": null, "ionic_permittivity": null, "refractive_index": null, "principal_refractive_indices": null, "birefringence": null, "reflectance_below_the_gap": null, "electronic_polarisability_Å3_per_formula_unit": null, "static_permittivity_tensor": null, "electronic_permittivity_tensor": null, "born_charges_e": null, "infrared_active_frequencies_cm-1": null, "permittivity_that_each_adds": null, "other_optical_frequencies_cm-1": null, "highest_polar_longitudinal_frequency_cm-1": null}, "ground_state": {"method": "r²SCAN", "program": "dft", "energy_above_hull_meV_per_atom": 30, "magnetic_order": "ferromagnetic", "kind_of_order_is_decided_in_this_method": false}, "notes_on_the_results": {"notes": ["No permittivity is given. In r²SCAN the gap is under 0.3 eV, so the crystal was relaxed again in PBEsol+U, with a U of 7 eV on Cu. These results are for that crystal, and the structure that is given is the one from which it began. The new cell is 0.8% larger. In PBEsol+U the crystal has no gap, so it screens a steady field completely.", "The crystal has no gap in r²SCAN, and a separate run found one of 0.05 eV in HSE06.", "The remaining notes are on the crystal's structure and ground state.", "The magnetic order is undecided, since the lowest states are too close to rank with confidence."]}, "run_times": {"this_property": ["PBEsol+U single point, 4 runs (14 atoms, spin-polarised): from 9 s (45 k-points, light settings) to 18 s (4×4×4 k-mesh) on 4 vCPUs (Intel Xeon), summing to 53 s.", "PBEsol+U single point (14 atoms, 576 k-points, spin-polarised): 22 s on 16 vCPUs (Intel Xeon).", "PBEsol+U search for the lowest filling of the orbitals, 2 runs (14 atoms, 16 k-points, spin-polarised, light settings): 8 s to 2.1 min each on 4 vCPUs (Intel Xeon).", "PBEsol+U relaxation (14 atoms, 288 k-points, spin-polarised, 7 steps): 15 s on 16 vCPUs (Intel Xeon).", "PBEsol+U single point with band energies, 3 runs (14 atoms, 576 k-points, spin-polarised): from 13 s (bands at 15 k-points) to 24 s (bands at 244 k-points) on 16 vCPUs, summing to 52 s.", "Together these used 36 vCPU-minutes."]}}